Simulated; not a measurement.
{"formula": "YTeO4F", "space_group": "C2/m", "property": "electric field gradients and quadrupole couplings", "method": {"name": "r²SCAN", "program": "dft", "known_error": "In our tests on 74 crystals, 83 quadrupole couplings of various elements lay typically 10% from the measured ones, and within 25% four times in five, though small ones can be far off."}, "notes": ["The gradients are for atoms at rest. Vzz is the tensor's principal value of largest size. A coupling is the size of eQVzz/h, for the isotope's tabulated quadrupole moment Q (Stone, IAEA, INDC(NDS)-0833, 2021). A site's number counts its element's sites in the structure's order.", "Spin–orbit coupling is left out, which can move the gradients at and beside Te. In our tests it moved some heavy elements' by next to nothing, and Bi's in Bi₂Se₃ by over half.", "The remaining notes are on the crystal's structure and ground state.", "The gap in r²SCAN is typically 20 to 30% too narrow, by our tests."], "caution": "Some of these results are doubtful; see the notes after them.", "values": {"sites": {"Y": {"Vzz_1e21_V_per_m2": -5.48, "asymmetry": 0.75}, "Te": {"Vzz_1e21_V_per_m2": 7.33, "asymmetry": 0.95}, "O1": {"Vzz_1e21_V_per_m2": 16.8, "asymmetry": 0.14, "Vzz_axis": "towards a neighbouring Te", "isotope": "17O", "quadrupole_coupling_size_MHz": 10.4, "highest_NQR_line_MHz": 3.11}, "O2": {"Vzz_1e21_V_per_m2": 15.7, "asymmetry": 0.1, "Vzz_axis": "towards a neighbouring Te", "isotope": "17O", "quadrupole_coupling_size_MHz": 9.75, "highest_NQR_line_MHz": 2.92}, "O3": {"Vzz_1e21_V_per_m2": 13.9, "asymmetry": 0.21, "Vzz_axis": "towards a neighbouring Te", "isotope": "17O", "quadrupole_coupling_size_MHz": 8.61, "highest_NQR_line_MHz": 2.56}, "F": {"Vzz_1e21_V_per_m2": 3.22, "asymmetry": 0.26}}}, "structure": {"cell": {"a": 9.302, "b": 7.248, "c": 6.958, "beta": 106.18}, "sites": [["Y", "4i", 0.202, 0, 0.1125], ["Te", "4i", 0.3494, 0, 0.7083], ["O", "4i", 0.2244, 0, 0.4593], ["O", "4i", 0.4538, 0, 0.2736], ["O", "8j", 0.1942, 0.3149, 0.1386], ["F", "4i", 0.0229, 0, 0.8327]], "relaxed_in": "r²SCAN", "starting_structure": "a calculated one from the Alexandria database"}, "ground_state": {"method": "r²SCAN", "program": "dft", "energy_above_hull_meV_per_atom": 126, "magnetic_order": "none"}, "notes_on_the_results": {"notes": ["By Löwdin's projections, O1's p orbital along the axis of Vzz holds 1.38 electrons, and the two across it 1.81 each on average; O2's p orbital along the axis of Vzz holds 1.41 electrons, and the two across it 1.81 each on average; O3's p orbital along the axis of Vzz holds 1.44 electrons, and the two across it 1.80 each on average. These counts move charge from anions to cations, so they compare only between sites with like neighbours, and to about 0.03 electron. In our tests such counts followed large changes of a gradient, but not always those of about 10%.", "Where the asymmetry is near 1, Vzz's sign and axis say little."]}, "run_times": {"this_property": ["r²SCAN single point with electric field gradients (14 atoms, 192 k-points): 5 s on 16 vCPUs (AMD EPYC).", "r²SCAN single point (14 atoms, 192 k-points): 9 s on 16 vCPUs (AMD EPYC).", "Together these used 3.7 vCPU-minutes."]}}